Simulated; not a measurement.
{"formula": "Mg", "space_group": "P6_3/mmc", "property": "relaxed structure and formation energy", "method": {"name": "r²SCAN", "program": "dft", "known_error": "On elements in our tests, it missed measured volumes by 1.5% on average."}, "notes": ["A learned potential took the relaxation's first steps, and DFT finished it. No distortion of lower symmetry was looked for, except any that an order of spins or orbitals brings, so the crystal may be unstable against one.", "The hull is built from a list of measured and predicted phases of these elements, in the same method. Most of those were relaxed by a learned potential and then loosely by DFT, which in a few left the potential's cell as it was.", "The states at the Fermi level are averaged over about 0.1 eV.", "The formation energy is relative to hcp Mg.", "The relaxed crystal is itself among the listed phases, one from the Materials Project."], "values": {"formation_energy_eV_per_atom": 0.0, "energy_above_hull_meV_per_atom": 0, "cohesive_energy_eV_per_atom": 1.71, "band_gap_eV": 0.0, "states_at_fermi_level_per_eV_per_atom": 0.37, "unenhanced_sommerfeld_coefficient_mJ_per_K2_per_mol_of_atoms": 0.86, "density_g_per_cm3": 1.79, "volume_Å3_per_atom": 22.58, "magnetic_order": "none", "dimensions_of_bonding": 3, "is_polar": false, "nearest_neighbours_Å": {"Mg–Mg": 3.16}, "neighbours": {"Mg": "12 Mg (6 at 3.16 and 6 at 3.18 Å) [anticuboctahedron]"}}, "measured": ["Measured at 298 K: a = 3.209 Å and c = 5.210 Å (Straumanis, Journal of Applied Physics, 1949; COD 9012001). The relaxed volume is 2.8% smaller.", "The measured positron lifetime in the perfect crystal is 225 ps (quoted by Dryzek, Applied Physics A, 2013).", "The measured bulk modulus is 35.5 GPa, from the elastic constants (assessed by Schröder et al., arXiv:cond-mat/0307038, 2003).", "The measured slope of the bulk modulus with pressure is 4.05, at 300 K, by x-ray diffraction (quoted by Courac et al., arXiv:1909.00645, 2019).", "The measured isotropic shear modulus is 17.3 GPa, at room temperature, from the elastic constants, on a single crystal (assessed by Tromans, International Journal of Research and Reviews in Applied Sciences, 2011).", "The measured isotropic Young's modulus is 44.6 GPa, at room temperature, from the elastic constants, on a single crystal (assessed by Tromans, International Journal of Research and Reviews in Applied Sciences, 2011).", "The measured isotropic Poisson's ratio is 0.289, at room temperature, from the elastic constants, on a single crystal (assessed by Tromans, International Journal of Research and Reviews in Applied Sciences, 2011).", "The measured hardness is about 0.314 GPa, a Vickers hardness, under 0.49 N, by indentation, on a coarse-grained, as-cast polycrystal (Qiao et al., Materials Science and Engineering A, 2014).", "The measured longitudinal speed of sound is 5.74 km/s (quoted by Marsh, LASL Shock Hugoniot Data, 1980).", "The measured transverse speed of sound is 3.15 km/s (quoted by Marsh, LASL Shock Hugoniot Data, 1980).", "The measured Debye temperature is 388 K, from elastic constants at 0 K, on single crystals (Slutsky and Garland, Physical Review, 1957).", "The measured melting point is 923 K (quoted by Courac et al., arXiv:1909.00645, 2019).", "The measured heat capacity is 24.9 J/(K·mol of atoms), at 298 K (quoted by the CRC Handbook of Chemistry and Physics, 2000).", "The measured standard entropy is 32.7 J/(K·mol of atoms), at 298 K (quoted by the CRC Handbook of Chemistry and Physics, 2000).", "The measured linear thermal expansion is 25 × 10⁻⁶/K, at 273 K (quoted by Courac et al., arXiv:1909.00645, 2019).", "The measured resistivity is 4.39 μΩ cm, at 293 K (quoted by Wikipedia).", "The measured resistivity is 3.84 μΩ cm, along c, at 293 K, from critically evaluated measurements, on single crystals (assessed by Chi, Journal of Physical and Chemical Reference Data, 1979).", "The measured resistivity is 4.55 μΩ cm, in the basal plane, at 293 K, from critically evaluated measurements, on single crystals (assessed by Chi, Journal of Physical and Chemical Reference Data, 1979).", "The measured Sommerfeld coefficient is 1.3 mJ/K² per mole of formula units, from the heat capacity (quoted by Wikipedia).", "The measured work function is 3.66 eV (quoted by Dubecký and Dubecký, arXiv:1408.6636, 2014).", "The measured work function is 3.84 eV, on the (0001) face (quoted by Schröder et al., arXiv:cond-mat/0307038, 2003).", "The measured quadrupole coupling of its Mg atoms is 0.324 MHz, for ²⁵Mg, at 4.2 K, by nuclear magnetic resonance, on a polycrystal (quoted by Vianden, in a table of electric field gradients in metals).", "The measured heat of fusion is 8.5 kJ per mole of atoms (quoted by Courac et al., arXiv:1909.00645, 2019).", "The measured elastic constants are C₁₁ = 59.3 GPa, C₁₂ = 25.9 GPa, C₁₃ = 21.6 GPa, C₃₃ = 61.4 GPa and C₄₄ = 16.3 GPa, at room temperature, on a single crystal (quoted by Yousefpour and Bhattacharya, arXiv:2612.09144, 2026).", "The measured elastic constant C₆₆ is 16.8 GPa (quoted by Nie and Xie, Physical Review B, 2007).", "Measured: Sommerfeld coefficient 1.3 mJ/(K²·mol of atoms) (hex).", "Measured: Sommerfeld coefficient 1.36 mJ/(K²·mol of atoms) (low-temperature specific heat).", "Measured: band gap 0 eV (hex, a metal, no gap).", "Measured: cohesive energy 1.5 eV per atom (hcp, 298 K).", "Measured: cohesive energy 150 kJ/mol (heat of atomization).", "Measured: cohesive energy 146.4 kJ/mol (A3 (hcp), enthalpy of sublimation at 298 K).", "Measured: density 1.74 g/cm³ (hex).", "Measured: density 1.74 g/cm³ (HCP, 298 K).", "Measured: density 1.7 g/cm³ (hcp, 298 K).", "Measured: volume 23.79 Å³/atom (diffraction).", "Measured: volume 23.24 Å³/atom (diffraction)."], "structure": {"cell": {"a": 3.18, "c": 5.156}, "sites": [["Mg", "2c", "1/3", "2/3", 0.25]], "relaxed_in": "r²SCAN", "before_relaxation": {"source": "a measured one from the Crystallography Open Database", "space_group": "P6_3/mmc", "cell": {"a": 3.209, "c": 5.21}, "sites": [["Mg", "2c", "1/3", "2/3", 0.25]]}}, "notes_on_the_results": {"notes": ["Another structure of this formula, one from the Materials Project in space group R-3m, lies 5 meV per atom above the crystal, which counts as a tie, and has nearly the same volume.", "No moments survive from a start with parallel spins."]}, "run_times": {"relaxation_and_ground_state": ["r²SCAN single point (2 atoms, 245 k-points, spin-polarised): 3 s on 4 vCPUs (Intel Xeon).", "r²SCAN relaxation, 2 runs (2 atoms): 9 s (2,560 k-points, 5 steps) and 13 s (5,733 k-points, 4 steps) on 4 vCPUs (Intel Xeon).", "r²SCAN single point with band energies (2 atoms, 1,152 k-points, bands at 356 k-points): 3 s on 4 vCPUs (Intel Xeon).", "Together these used 1.9 vCPU-minutes."]}}